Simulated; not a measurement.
{"formula": "CaScAgAu", "space_group": "F-43m", "property": "plasma frequency and Fermi velocity", "method": {"name": "r²SCAN", "program": "The DFT code and BoltzTraP2 26.3.1", "known_error": "In our tests on 28 metals, its plasma frequencies missed the measured ones by 13% in the median and were mostly too high, most of all in the magnets Fe and FeSn, at 1.7 and 2.6 times the measured."}, "notes": ["BoltzTraP2 interpolated the bands from 220 irreducible k-points. The sums over the Fermi surface are at 300 K, without spin–orbit coupling. The plasma frequency is Drude's, unscreened. All electrons are taken to have one mean free path λ, which isn't calculated. Correlations that make electrons heavier are left out."], "structure": {"cell": {"a": 6.998}, "sites": [["Ca", "4a", 0, 0, 0], ["Sc", "4b", 0.5, 0.5, 0.5], ["Ag", "4c", 0.25, 0.25, 0.25], ["Au", "4d", 0.75, 0.75, 0.75]], "relaxed_in": "r²SCAN", "starting_structure": "a calculated one from the Alexandria database"}, "values": {"plasma_frequency_eV": 5.67, "rms_fermi_velocity_1e5_m_per_s": 5.98, "resistivity_times_mean_free_path_1e-16_ohm_m2": 9.68}, "ground_state": {"method": "r²SCAN", "program": "dft", "energy_above_hull_meV_per_atom": 95, "magnetic_order": "none"}, "notes_on_the_results": {"notes": ["On their own k-mesh, these sums have 0.74 states per eV and atom at the Fermi level."]}, "run_times": {"this_property": ["r²SCAN single point with band energies, 5 runs (4 atoms, 8×8×8 k-mesh): from 18 s (bands at 45 k-points) to 39 s (bands at 320 k-points) on 4 vCPUs (Intel Xeon), summing to 2.2 min.", "BoltzTraP2, band interpolation and Boltzmann transport, 3 runs (4 atoms, 3 bands): from 7 s (220 irreducible k-points) to 8 s (84 irreducible k-points) on 4 vCPUs (AMD EPYC), summing to 23 s.", "Together these used 10 vCPU-minutes."]}}